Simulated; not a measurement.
{"formula": "Y2Ag2Te3Se", "space_group": "Cm", "property": "second-order optical susceptibility", "method": {"name": "r²SCAN perturbation theory to third order, for the electrons at low frequency with the ions held, on the structure from r²SCAN+rVV10", "program": "The DFT code, with our own scripts for the figures over directions", "known_error": "In our tests on CdTe, ZnGeP₂, GaAs and ZnO, whose gaps in r²SCAN are under 1.5 eV, the largest entries were 1.2, 1.2, 1.35 and 3.2 times those measured with infrared light (ZnO's by Zu et al., arXiv:2304.14532), and a smaller entry was far rougher."}, "notes": ["The response has local fields but no excitons, and keeps r²SCAN's own gap, which is about 1.0 eV on its k-mesh, though a mesh can miss the band edges.", "d is half of χ⁽²⁾, in Voigt's notation with x, y and z along a, b and c. Symmetry, and Kleinman's at low frequency, gives the entries that aren't listed, and all change sign in the inverted crystal.", "A powder's d is Kurtz and Perry's root mean square over orientations, which ignores phase matching. The largest d is a size, without its sign.", "The values leave out spin–orbit coupling.", "The remaining notes are on the crystal's structure and ground state.", "r²SCAN+rVV10 puts Cu's and Ag's filled d levels too high, so such a compound's gap is typically 0.6 to 1.1 eV too narrow, and can close."], "structure": {"cell": {"a": 9.727, "b": 10.187, "c": 4.517, "beta": 90.65}, "sites": [["Ag", "4b", 0, 0.2469, 0], ["Y", "2a", 0.2513, 0, 0.184], ["Y", "2a", 0.7235, 0, 0.7722], ["Te", "2a", 0.9422, 0, 0.2703], ["Te", "4b", 0.2483, 0.2047, 0.6934], ["Se", "2a", 0.5408, 0, 0.2542]], "relaxed_in": "r²SCAN+rVV10", "starting_structure": "a calculated one from the Open Quantum Materials Database"}, "values": {"powder_d_pm_per_V": 28.1, "largest_d_with_pump_and_harmonic_polarised_alike_pm_per_V": 42.6, "light_polarised_for_that_d": "at θ = 82° from z and φ = 180° from x", "d_pm_per_V": {"d11": -40.6, "d33": 35.5, "d12": -14.0, "d13": 12.0, "d31": 9.02, "d32": 6.7}, "refractive_indices_for_light_polarised": {"at θ = 2° from z and φ = 180° from x": 2.987, "at θ = 88° from z and φ = 0° from x": 3.093, "along b": 3.122}, "miller_ratio_pm_per_V": 0.047}, "ground_state": {"method": "r²SCAN+rVV10", "program": "dft", "energy_above_hull_meV_per_atom": 26, "magnetic_order": "none"}, "notes_on_the_results": {"notes": ["Miller's ratio is the powder's d over the cube of the mean linear susceptibility. The run bounds its own numerical error at 0.22 pm/V in an entry of d."]}, "run_times": {"this_property": ["r²SCAN DFPT Raman tensors and χ⁽²⁾ with their ground state (8 atoms, 80 k-points, 324-point k-mesh for the density and further k-points of its own for the field's response): 6.4 min on 16 vCPUs (AMD EPYC)."]}}